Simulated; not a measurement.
{"formula": "Ta4MoMn", "space_group": "P4/mmm", "property": "plasma frequency and Fermi velocity", "method": {"name": "r²SCAN", "program": "The DFT code and BoltzTraP2 26.3.1", "known_error": "In our tests on 28 metals, its plasma frequencies missed the measured ones by 13% in the median and were mostly too high, most of all in the magnets Fe and FeSn, at 1.7 and 2.6 times the measured."}, "notes": ["BoltzTraP2 interpolated the bands from 507 irreducible k-points. The sums over the Fermi surface are at 300 K, without spin–orbit coupling. The plasma frequency is Drude's, unscreened. All electrons are taken to have one mean free path λ, which isn't calculated. Correlations that make electrons heavier are left out."], "values": {"plasma_frequency_eV": 5.82, "rms_fermi_velocity_1e5_m_per_s": 6.22, "resistivity_times_mean_free_path_1e-16_ohm_m2": 9.44, "lowest_plasma_frequency_eV": 4.07, "highest_plasma_frequency_eV": 6.52, "resistivity_times_mean_free_path_along_best_axis_1e-16_ohm_m2": 7.56, "resistivity_times_mean_free_path_along_worst_axis_1e-16_ohm_m2": 18.8}, "structure": {"cell": {"a": 3.162, "c": 9.78}, "sites": [["Ta", "2g", 0, 0, 0.3483], ["Ta", "2h", 0.5, 0.5, 0.1631], ["Mo", "1a", 0, 0, 0], ["Mn", "1d", 0.5, 0.5, 0.5]], "relaxed_in": "r²SCAN", "starting_structure": "a calculated one from the Alexandria database"}, "ground_state": {"method": "r²SCAN", "program": "dft", "energy_above_hull_meV_per_atom": 23, "magnetic_order": "none"}, "notes_on_the_results": {"notes": ["The plasma frequency is 6.52 eV in the ab plane and 4.07 along c, with a root mean square of 5.82. On their own k-mesh, these sums have 0.55 states per eV and atom at the Fermi level.", "The resistivity times λ is 7.56 × 10⁻¹⁶ Ω m² in the ab plane and 18.8 along c, with a harmonic mean of 9.44."]}, "run_times": {"this_property": ["r²SCAN single point with band energies, 4 runs (6 atoms, 486 k-points): from 10 s (bands at 84 k-points) to 27 s (bands at 320 k-points) on 4 vCPUs (AMD EPYC), summing to 80 s.", "r²SCAN single point with band energies (6 atoms, 486 k-points, bands at 507 k-points): 7 s on 16 vCPUs (AMD EPYC).", "BoltzTraP2, band interpolation and Boltzmann transport, 3 runs (6 atoms, 6 bands): from 7 s (216 irreducible k-points) to 9 s (84 irreducible k-points) on 4 vCPUs (AMD EPYC), summing to 24 s.", "Together these used 8.8 vCPU-minutes."]}}